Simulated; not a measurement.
{"material": "amorphous Al₄₀Sn₃₀In₂₀Ga₁₀ oxide", "nominal_atomic_percent": {"Al": 15.09, "Ga": 3.77, "In": 7.55, "O": 62.26, "Sn": 11.32}, "how_its_cells_were_made": "The learned potential PET-MAD-S 1.6 cooled 6 melts of about 98 atoms (starting temperature 3400 to 3800 K) at 75 to 84 K/ps, with its pressure corrected to DFT's, to 45% of their starting temperature, and then to 300 K in a few ps. VASP, in r²SCAN+rVV10 without spin, then relaxed each glass's atoms and volume at 0 K. Springs kept the hot anions from pairing. So fast a quench leaves more disorder than a real glass has, and the composition may really crystallise or unmix.", "cell": "Number 1 of 6. One cell's values scatter about the glass's.", "atoms_in_the_cell": {"Al": 15, "Ga": 4, "In": 7, "O": 61, "Sn": 11}, "structure": {"method": "A learned potential's quench, last relaxed in r²SCAN+rVV10 by our DFT code.", "cubic_cell_side_angstrom": 10.36, "positions_angstrom": {"Al": [[8.44, 8.79, 1.37], [1.78, 6.13, 4.26], [1.66, 6.3, 0.81], [3.06, 7.06, 7.25], [7.12, 5.19, 4.78], [3.14, 1.02, 9.99], [1.75, 8.55, 2.64], [4.49, 7.07, 9.79], [5.13, 2.41, 2.43], [2.06, 4.13, 6.62], [5.22, 9.42, 2.16], [8.22, 3.53, 1.89], [9.03, 1.26, 10.02], [5.24, 9.47, 6.59], [5.42, 4.96, 7.42]], "Ga": [[1.01, 8.86, 5.82], [4.13, 7.97, 4.33], [9.43, 6.4, 2.29], [3.33, 4.24, 9.49]], "In": [[9.62, 6.48, 6.68], [2.72, 0.59, 4.21], [4.13, 4.36, 4.46], [5.21, 6.0, 1.99], [6.54, 3.72, 9.91], [7.64, 6.51, 9.45], [0.91, 1.37, 7.52]], "O": [[5.71, 3.01, 4.04], [3.3, 5.78, 0.21], [0.75, 3.08, 6.08], [5.61, 5.15, 5.72], [8.73, 7.2, 0.72], [5.87, 8.41, 3.71], [1.68, 0.18, 5.91], [1.32, 7.62, 7.18], [10.33, 2.28, 9.19], [2.97, 1.4, 8.22], [0.18, 9.8, 8.24], [6.54, 2.15, 6.43], [5.96, 7.94, 9.02], [4.22, 5.97, 8.14], [0.72, 2.32, 3.2], [9.35, 4.65, 2.76], [7.71, 2.27, 9.07], [1.87, 4.22, 8.38], [9.54, 8.72, 5.76], [3.22, 8.07, 8.82], [9.47, 10.14, 0.98], [5.86, 5.68, 10.35], [9.57, 4.62, 7.77], [2.63, 5.7, 5.99], [3.51, 9.26, 3.05], [0.98, 6.62, 2.55], [8.21, 10.36, 3.96], [3.39, 1.83, 2.78], [4.75, 7.87, 1.12], [0.18, 5.7, 5.0], [0.65, 6.47, 9.71], [7.05, 4.84, 8.04], [8.68, 7.65, 8.09], [6.55, 2.97, 1.45], [6.97, 9.37, 6.24], [6.82, 9.38, 1.23], [9.15, 2.19, 1.17], [4.84, 3.48, 8.47], [4.63, 0.32, 0.4], [7.86, 6.66, 5.39], [3.07, 2.72, 0.24], [1.75, 0.07, 10.22], [1.13, 4.5, 0.92], [3.48, 3.16, 6.09], [8.55, 4.56, 0.19], [9.12, 1.23, 6.8], [0.91, 10.03, 3.16], [8.34, 4.04, 5.48], [1.89, 7.95, 4.45], [1.98, 4.36, 3.81], [5.31, 0.12, 8.03], [1.88, 8.09, 0.94], [3.7, 6.35, 3.61], [6.88, 5.43, 3.06], [4.58, 0.45, 5.56], [4.21, 4.08, 2.25], [8.46, 2.43, 3.55], [5.71, 0.72, 2.91], [8.89, 8.05, 2.97], [4.18, 8.11, 6.19], [8.01, 10.18, 9.26]], "Sn": [[9.71, 0.89, 2.68], [8.25, 3.05, 7.28], [10.14, 3.75, 4.42], [8.68, 9.61, 7.44], [7.76, 8.45, 4.56], [4.58, 1.83, 7.11], [2.24, 3.3, 2.08], [6.08, 9.77, 9.75], [0.04, 4.34, 9.56], [6.84, 1.44, 4.47], [1.38, 8.64, 9.41]]}}, "density": {"method": "The volume that VASP's r²SCAN+rVV10 gave after the learned potential's quench.", "known_error": "It was 4% from the measured density (root mean square) in 45 oxide glasses and dense films.", "g_per_cm3": 5.63}, "thermal_conductivity": {"method": "Calculated by the harmonic theory of Allen and Feldman, in r²SCAN+rVV10 without spin, by our plane-wave PAW DFT code. That relaxed the cell's atoms again at its volume, to 0.003 eV/Å, and found its force constants by perturbation theory, at 500 eV and Γ. They were interpolated to 4×4×4 wavevectors, with the long-ranged forces of the Born charges. A mode's diffusivity sums its couplings to the others by the heat flux, and we gave that sum's delta function a Gaussian's standard deviation of 1.3 meV, which is four spacings of the lower half of the modes. The modes have Bose–Einstein statistics, and the structure is frozen at every temperature. Anharmonicity, the long free paths of sound waves, any electrons' heat and a film's interfaces are left out.", "known_error": "It usually reads low, and it failed its check on films. For about 55 bulk oxide glasses at room temperature, it gave a median 0.8 of the measured value, and 0.65 to 1.1 for eight in ten. About a quarter of those were measured as diffusivities, which we multiplied by our own heat capacities. For 19 oxide and nitride films the median was 0.8 too, but that range was 0.5 to 1.6, and it predicted the changes between one laboratory's films no better than assuming none. In–Zn and In–Ga–Zn oxides read 0.45 to 0.75, and no oxide of Hf or Zr could be checked. Other temperatures are nearly unchecked, and the cold values can be much lower still, as Si₃N₄'s was at 100 K.", "at_300_k_w_per_m_k": 0.952, "along_x_y_and_z_at_300_k_w_per_m_k": [0.933, 0.955, 0.97], "by_temperature_w_per_m_k": {"100 K": 0.456, "150 K": 0.642, "200 K": 0.78, "250 K": 0.88, "300 K": 0.952, "400 K": 1.04, "500 K": 1.09, "600 K": 1.13}}, "dielectric_response": {"method": "Perturbation theory in r²SCAN+rVV10 by our DFT code, on a shifted 2×2×2 mesh, with the ions' part from the harmonic modes at Γ. One soft mode can dominate that part in a cell.", "known_error": "These weren't themselves checked against measurements. In 356 oxide cells both constants were a median 2% above those of a method in VASP, whose static constant erred by about 25% against measured oxides. That one was 1.6 to 1.8 times too high for five of nine films with much La or Zr, and only 0.4 to 0.6 of the four highest measured constants, those of Nb₂O₅, SrTa₂O₆, LaLuO₃ and a bismuth borate.", "electronic_dielectric_constant": 3.82, "static_dielectric_constant": 15.6, "mean_born_charges_e": {"Al": 2.93, "Ga": 3.0, "In": 3.32, "O": -2.04, "Sn": 4.12}}, "run_times": ["r²SCAN+rVV10 relaxation, perturbation theory with a field and Allen–Feldman sums in our DFT code (98 atoms): 485 s on 16 vCPUs (AMD EPYC)."]}